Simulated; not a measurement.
{"series": "Hf0.5Zr0.5O2 with 2 X on cation sites, 1 anion vacancy and 2 uncompensated anion vacancies, in a cell of 32 formula units, stress-free", "what_changes": "the element X", "about": "These values are gathered from the members' own records, and the series may have further members that aren't given here. A pair of members is compared in the methods that have both. The methods disagree on it if two put it in opposite orders, each by more than any stated margin, and it's otherwise too close to tell if one is within that margin. Signs are counted likewise. A percentage is null where the mean size is within the margin. Agreement between methods doesn't show that they're right.", "quantities": [{"quantity": "the monoclinic (P2₁/c) phase's energy over the polar phase's, in meV per formula unit"}, {"quantity": "the tetragonal (P4₂/nmc) phase's energy over the polar phase's, in meV per formula unit"}, {"quantity": "the polar phase's gap, in eV"}, {"quantity": "the barrier to uniform reversal by the tetragonal structure, in meV per formula unit"}, {"quantity": "the barrier to uniform reversal across the cation planes, in meV per formula unit"}, {"quantity": "the barrier on the lowest free path found, in meV per formula unit"}, {"quantity": "the polarisation that reverses by the tetragonal structure, in μC/cm²", "methods_and_checks": ["DFT, from structures that the learned potential PET-MAD proposed. Each semilocal functional has its own relaxations, and any other method is a single point on those of r²SCAN+rVV10. The nearest checks against measurements follow, for r²SCAN+rVV10. The polarisation by the tetragonal route, against spontaneous ones inferred from Y-doped HfO2 films: 12% off on 3 values (mark 20%). This met our marks. That polarisation, against √3 times the remanent one of (111) HfO2 films with Ce, Y or Zr: 2.1 times as large on 5 values (mark 20%); the changes are 46% off; 2 of 2 go the right way. This missed our marks. A remanent value counts only the part of a film that is polar and switches."]}, {"quantity": "the polarisation that reverses across the cation planes, in μC/cm²", "methods_and_checks": ["DFT, from structures that the learned potential PET-MAD proposed. Each semilocal functional has its own relaxations, and any other method is a single point on those of r²SCAN+rVV10. The nearest checks against measurements follow, for r²SCAN+rVV10. The polarisation by the tetragonal route, against spontaneous ones inferred from Y-doped HfO2 films: 12% off on 3 values (mark 20%). This met our marks. That polarisation, against √3 times the remanent one of (111) HfO2 films with Ce, Y or Zr: 2.1 times as large on 5 values (mark 20%); the changes are 46% off; 2 of 2 go the right way. This missed our marks. A remanent value counts only the part of a film that is polar and switches."], "agreement": {"margin": 0.3, "all methods": {"on_each_pair's_order": {"agree": 5, "disagree": 0, "too_close_to_tell": 1}}}}]}